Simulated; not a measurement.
{"stack_from_the_bottom_up": "Ir(111) | 11 atomic planes of N-terminated TiN(111) | Ir(111)", "subject": "The electrical resistance and the adhesion of a thin crystalline layer between two conductors, as at the floor of a via in a chip's wiring.", "series": ["Conductors on both sides of 11 atomic planes of N-terminated TiN(111) (what changes is the conductor, and with it the match of the lattices)", "Films of N-terminated TiN(111) between two crystals of Ir(111) (what changes is the film's thickness)"], "method": {"structure": "Plane-wave PAW r²SCAN in our DFT code, at 0 K, with a smooth cutoff centred on 570 eV and no spin–orbit coupling. The slab has 297 atoms and 102 Å², with vacuum beyond it and a dipole correction. Its crystals share one plane lattice, at which each bulk was relaxed along the normal. Each lead's outer planes keep that bulk's spacing, and the upper ones move as one block. The rest was relaxed with 8 k-points in the plane and 0.2 eV of Gaussian smearing, without spin.", "search": "The learned potentials PET-MAD-XS and PET-MAD proposed forms, in 1,080 relaxations and short anneals. Those varied each crystal's translation and twin, and the number of each lead's atoms at its face (by whole formula units), which come from or go to its bulk. The first, independent searches ended 0.01 and 0.04 J/m² over PET-MAD's lowest, and others went on from their forms, so a lower one may well exist. r²SCAN relaxed 7 forms, and the lowest that kept both leads' crystals whole is given, whose start PET-MAD had put 0.02 J/m² over its own. The faces, their terminations and orientation, and the repeat were chosen, and not searched. The interfaces were kept sharp, so mixing and reaction weren't tried.", "resistance": "Landauer transmission at zero bias between two semi-infinite perfect crystals, from plane-wave PAW DFT in our DFT code, in r²SCAN, PBEsol and LAK (the meta-GGA of Lebeda, Aschebrock and Kümmel), all on one structure. The junction's potential comes from a slab of 457 atoms, with about 15 Å or more of each crystal, k-points that span 38 Å or more, a Gaussian smearing of 0.1 eV and no search for lower electronic states. Each crystal's potential comes from a bulk run of its own. The plane waves fade out smoothly around 570 eV in r²SCAN, 480 eV in PBEsol and 570 eV in LAK. The conductance per area, G, is averaged over the electrons' energies at 300 K, with the atoms at rest, and is summed over 52 inequivalent k-points in r²SCAN, on a fixed mesh of 10×10. With G₁ and G₂ the perfect crystals' ballistic conductances, the specific resistance is 1/G − (1/G₁ + 1/G₂)/2, a formula that takes the arriving electrons' directions to be randomised. 1 fΩ m² is 10⁻¹⁵ Ω m².", "adhesion": "The work of adhesion parts two materials. A bare lead is left with a perfect, pure face, for which any atoms come from or go to its bulk, and a film stays on its other side. The stack has the same layers from both ends, so only its upper side was parted. Each half keeps the stack's plane lattice, and was shaken and relaxed by r²SCAN, with no search for reconstructions. The energies are single points with 16 k-points and 0.15 eV of smearing, extrapolated to none, each with a search for lower electronic states, which tries other magnetic orders in r²SCAN only. PBEsol and RPBE use r²SCAN's structures, scaled evenly to their own mean volume of the two leads."}, "checks_and_errors": {"resistance": "This method missed its lab check. On sharp joins of 27 pairs of elemental metals, the main method differed from the resistances measured in cold, mostly sputtered multilayers by a factor of 1.8 on average, with 16 too high, and several off by over threefold. A magnet counted by a quarter of the sum of its two spins' resistances. Without the 4 pairs that mix most in those samples the mean factor was 1.6. Where two pairs' measurements differ by over 75%, it ordered them rightly 83% of the time. Through a layer of h-BN it was many orders of magnitude under the one measurement, whose transferred sheet may not have been in clean contact. We found no usable measurement for a conducting liner, a residue or a compound's join. As a second code, SIESTA with TBtrans repeated 88 of our smaller junctions in PBEsol, on the same structures and by the same formula. Of those, 53 had a liner or residue, and 81 were drawn at random. It gave no result on 2 more. It hadn't finished 2 more. Our DFT code's whole resistance differed from SIESTA's by a median 1.9%, and by at most 17%.", "adhesion": "Works of adhesion missed our lab check, on 12 similar pairs, nearly all with Cu. Clean cells at 0 K differed from the measurements, most of which were made hot, by 99% of their size on average (10 too high).", "our_tests_of_these_stacks": "In 12 stacks, longer leads with refined k-points moved the resistance by under 4%, but by 9% through graphene. In eight, denser k-points moved the work by under 1%. Relaxing 4 Å more of each lead moved the work by up to 3%, and the resistance by up to 4% in six joins and by 5, 9 and 21% through three crystalline films. In 11 such stacks drawn at random, a search of twice the effort from another seed found a form over 0.01 J/m² lower once, by 0.08 J/m². The match matters more: Mo(001) | TiN(001) | Mo(001) had about three times the resistance and twice the adhesion with Mo[100] along TiN[110], atom for atom, as with their cube axes aligned, at 8:9 cells.", "limits": "The film has no vacancies or grain boundaries, and its atoms are at rest, so it lacks a real film's own resistivity, and its resistance needn't rise with its thickness. A real liner is often amorphous, off its formula or oxidised. A small repeat has no widely spaced misfit dislocations, and fixes the crystals' orientation and strain."}, "layers_in_r²SCAN": {"lower Ir": {"crystal": "fcc", "surface_cells": 16, "principal_strains_in_the_plane_percent": [-0.3, -0.3], "strain_along_the_normal_percent": 0.1}, "TiN": {"crystal": "rock salt", "surface_cells": 13, "principal_strains_in_the_plane_percent": [0.5, 0.5], "height_from_its_lowest_atom_to_its_highest_A": 12.13, "mean_and_largest_distance_of_an_atom_from_its_crystal's_site_A": [0.07, 0.27], "least_angle_between_its_closest_rows_of_metal_atoms_and_those_of_the_crystal_below_deg": 14}, "upper Ir": {"crystal": "fcc", "surface_cells": 16, "principal_strains_in_the_plane_percent": [-0.3, -0.3], "strain_along_the_normal_percent": 0.1, "least_angle_between_its_closest_rows_of_metal_atoms_and_those_of_the_crystal_below_deg": 14, "orientation": "the lower lead's"}, "atoms_added_to_the_lower_and_the_upper_lead's_perfect_face": [-3, -3]}, "resistance": {"by_method": {"r²SCAN": {"specific_resistance_fOhm_m2": 2.67, "conductance_per_fOhm_m2": 0.3126, "perfect_crystal's_ballistic_conductance_per_fOhm_m2": 1.88, "percent_of_channels_reflected": 83.4, "change_in_the_resistance_on_every_other_k_point_percent": 4.1}, "PBEsol": {"specific_resistance_fOhm_m2": 2.39, "conductance_per_fOhm_m2": 0.3434, "perfect_crystal's_ballistic_conductance_per_fOhm_m2": 1.9, "percent_of_channels_reflected": 81.9, "change_in_the_resistance_on_every_other_k_point_percent": 3.2}, "LAK": {"specific_resistance_fOhm_m2": 2.84, "conductance_per_fOhm_m2": 0.2958, "perfect_crystal's_ballistic_conductance_per_fOhm_m2": 1.85, "percent_of_channels_reflected": 84.0, "change_in_the_resistance_on_every_other_k_point_percent": 4.5}, "PBEsol+SOC": {"no_result": "It ran out of memory."}}, "range_across_methods_as_percent_of_their_mean": 17.3, "what_it_adds_to_a_via_of_10_by_10_nm_in_r²SCAN_ohm": 26.7}, "adhesion": {"TiN | upper Ir": {"work_of_adhesion_J_m2": {"r²SCAN": 1.85, "PBEsol": 2.21, "RPBE": 1.17}, "work_functions_of_the_parted_faces_in_r²SCAN_eV": {"lower half": 6.74, "upper half": 5.57}}}, "other_low_forms": [{"upper_lead's_orientation": "turned by 180° about the normal from the given form's", "r²SCAN_energy_over_the_given_form_J_m2": 0.012, "atoms_added_to_the_lower_and_the_upper_lead's_perfect_face": [-2, -3], "r²SCAN_specific_resistance_fOhm_m2": 2.46}], "with_copper_for_comparison": {"Cu(111) | 11 atomic planes of N-terminated TiN(111) | Cu(111)": {"specific_resistance_fOhm_m2": {"r²SCAN": 2.75, "PBEsol": 2.39, "LAK": 2.96}, "work_of_adhesion_J_m2": {"r²SCAN": 1.85, "PBEsol": 2.18, "RPBE": 0.94}}}, "bonds_and_charges_in_r²SCAN": {"lower Ir | TiN": {"spacing_of_the_two_first_layers_A": 1.87, "their_ranges_of_heights_A": [0.04, 0.25], "pairs_of_the_two_materials": {"Ir-N": {"shortest_A": 1.99, "within_2.54_A": {"per_nm2": 12.8, "mean_A": 2.0}}, "Ir-Ti": {"shortest_A": 2.94, "within_3.43_A": {"per_nm2": 19.6, "mean_A": 3.16}}}, "atoms_at_the_interface": {"lower Ir": {"Ir": {"atoms": 13, "mean_bader_charge_e": 0.24}}, "TiN": {"N": {"atoms": 13, "mean_bader_charge_e": -1.41}}}}, "TiN | upper Ir": {"spacing_of_the_two_first_layers_A": 1.87, "their_ranges_of_heights_A": [0.25, 0.04], "pairs_of_the_two_materials": {"N-Ir": {"shortest_A": 1.99, "within_2.54_A": {"per_nm2": 12.8, "mean_A": 2.0}}, "Ti-Ir": {"shortest_A": 2.94, "within_3.43_A": {"per_nm2": 19.6, "mean_A": 3.16}}}, "atoms_at_the_interface": {"TiN": {"N": {"atoms": 13, "mean_bader_charge_e": -1.41}}, "upper Ir": {"Ir": {"atoms": 13, "mean_bader_charge_e": 0.24}}}}, "the leads' deeper relaxed planes": {"lower Ir": {"Ir": {"atoms": 32, "mean_bader_charge_e": 0.0}}, "upper Ir": {"Ir": {"atoms": 32, "mean_bader_charge_e": 0.0}}}, "net_bader_charge_e_per_nm2": {"lower Ir": 3.1, "TiN": -6.3, "upper Ir": 3.1}}, "structure": {"about": "The relaxed slab. Its first 32 atoms and its next 32 are perfect crystal, which the lower and the upper lead continue.", "cell_A": [[10.8468, 0.0, 0.0], [-5.4234, 9.3936, 0.0], [0.0, 0.0, 47.0]], "atoms_A": [["Ir", 1.13, 8.571, 8.723], ["Ir", 5.198, 1.526, 8.723], ["Ir", 3.842, 3.875, 8.723], ["Ir", 2.486, 6.223, 8.723], ["Ir", 3.842, 8.571, 8.723], ["Ir", 7.91, 1.526, 8.723], ["Ir", 6.554, 3.875, 8.723], ["Ir", 5.198, 6.223, 8.723], ["Ir", -4.293, 8.571, 8.723], ["Ir", -0.225, 1.526, 8.723], ["Ir", -1.581, 3.875, 8.723], ["Ir", -2.937, 6.223, 8.723], ["Ir", -1.581, 8.571, 8.723], ["Ir", 2.486, 1.526, 8.723], ["Ir", 1.13, 3.875, 8.723], ["Ir", -0.225, 6.223, 8.723], ["Ir", -0.225, 9.354, 6.5], ["Ir", 3.842, 2.309, 6.5], ["Ir", 2.486, 4.657, 6.5], ["Ir", 1.13, 7.006, 6.5], ["Ir", 2.486, 9.354, 6.5], ["Ir", 6.554, 2.309, 6.5], ["Ir", 5.198, 4.657, 6.5], ["Ir", 3.842, 7.006, 6.5], ["Ir", 5.198, 9.354, 6.5], ["Ir", 9.266, 2.309, 6.5], ["Ir", 7.91, 4.657, 6.5], ["Ir", 6.554, 7.006, 6.5], ["Ir", -2.937, 9.354, 6.5], ["Ir", 1.13, 2.309, 6.5], ["Ir", -0.225, 4.657, 6.5], ["Ir", -1.581, 7.006, 6.5], ["Ir", 3.923, 3.499, 37.499], ["Ir", 2.568, 5.847, 37.499], ["Ir", 1.212, 8.196, 37.499], ["Ir", 5.279, 1.15, 37.499], ["Ir", 6.635, 3.499, 37.499], ["Ir", 5.279, 5.847, 37.499], ["Ir", 3.923, 8.196, 37.499], ["Ir", 7.991, 1.15, 37.499], ["Ir", -1.5, 3.499, 37.499], ["Ir", -2.856, 5.847, 37.499], ["Ir", -4.212, 8.196, 37.499], ["Ir", -0.144, 1.15, 37.499], ["Ir", 1.212, 3.499, 37.499], ["Ir", -0.144, 5.847, 37.499], ["Ir", -1.5, 8.196, 37.499], ["Ir", 2.568, 1.15, 37.499], ["Ir", 5.279, 2.716, 39.722], ["Ir", 3.923, 5.064, 39.722], ["Ir", 2.568, 7.413, 39.722], ["Ir", 6.635, 0.367, 39.722], ["Ir", 7.991, 2.716, 39.722], ["Ir", 6.635, 5.064, 39.722], ["Ir", 5.279, 7.413, 39.722], ["Ir", 9.347, 0.367, 39.722], ["Ir", -0.144, 2.716, 39.722], ["Ir", -1.5, 5.064, 39.722], ["Ir", -2.856, 7.413, 39.722], ["Ir", 1.212, 0.367, 39.722], ["Ir", 2.568, 2.716, 39.722], ["Ir", 1.212, 5.064, 39.722], ["Ir", -0.144, 7.413, 39.722], ["Ir", 3.923, 0.367, 39.722], ["N", 8.848, 1.056, 17.155], ["N", 0.883, 0.264, 17.166], ["N", -1.6, 8.91, 17.294], ["N", 1.318, 8.282, 17.29], ["N", 4.244, 7.574, 17.146], ["N", -3.646, 6.73, 17.182], ["N", -0.712, 6.073, 17.28], ["N", 2.151, 5.405, 17.248], ["N", 5.054, 4.587, 17.049], ["N", 8.052, 3.89, 17.129], ["N", 0.117, 3.151, 17.154], ["N", 2.942, 2.415, 17.197], ["N", 5.873, 1.728, 17.229], ["Ti", 7.573, 2.21, 18.111], ["Ti", -0.322, 1.493, 18.174], ["Ti", 2.552, 0.744, 18.154], ["Ti", 5.469, 0.061, 18.182], ["Ti", 3.021, 8.771, 18.154], ["Ti", 5.947, 7.964, 18.096], ["Ti", -2.006, 7.215, 18.19], ["Ti", 0.93, 6.598, 18.193], ["Ti", 3.858, 5.874, 18.018], ["Ti", 6.725, 5.027, 18.019], ["Ti", -1.156, 4.354, 18.147], ["Ti", 1.725, 3.689, 18.155], ["Ti", 4.609, 2.942, 18.09], ["N", 7.172, 0.544, 19.498], ["N", 4.659, 9.201, 19.47], ["N", -3.277, 8.46, 19.49], ["N", -0.341, 7.753, 19.532], ["N", 2.593, 7.041, 19.495], ["N", 5.487, 6.296, 19.433], ["N", -2.423, 5.569, 19.486], ["N", 0.503, 4.857, 19.503], ["N", 3.419, 4.132, 19.459], ["N", 6.335, 3.428, 19.447], ["N", 9.261, 2.701, 19.468], ["N", 1.327, 1.961, 19.479], ["N", 4.237, 1.247, 19.5], ["Ti", 5.911, 1.748, 20.684], ["Ti", 8.833, 1.031, 20.687], ["Ti", 0.894, 0.269, 20.681], ["Ti", -1.603, 8.945, 20.707], ["Ti", 1.333, 8.251, 20.707], ["Ti", 4.251, 7.518, 20.658], ["Ti", -3.683, 6.77, 20.676], ["Ti", -0.74, 6.048, 20.703], ["Ti", 2.188, 5.342, 20.682], ["Ti", 5.081, 4.627, 20.643], ["Ti", 8.007, 3.905, 20.661], ["Ti", 0.086, 3.166, 20.69], ["Ti", 2.985, 2.438, 20.677], ["N", 5.501, 0.05, 21.895], ["N", 3.002, 8.716, 21.891], ["N", 5.915, 7.98, 21.887], ["N", -2.014, 7.263, 21.895], ["N", 0.917, 6.549, 21.895], ["N", 3.838, 5.824, 21.882], ["N", 6.745, 5.096, 21.884], ["N", -1.181, 4.378, 21.895], ["N", 1.75, 3.661, 21.892], ["N", 4.667, 2.942, 21.884], ["N", 7.582, 2.218, 21.891], ["N", -0.342, 1.488, 21.897], ["N", 2.578, 0.766, 21.895], ["Ti", 4.263, 1.247, 23.114], ["Ti", 7.173, 0.531, 23.117], ["Ti", 4.662, 9.192, 23.107], ["Ti", -3.276, 8.475, 23.11], ["Ti", -0.345, 7.755, 23.118], ["Ti", 2.581, 7.018, 23.112], ["Ti", 5.489, 6.299, 23.108], ["Ti", -2.437, 5.597, 23.117], ["Ti", 0.494, 4.861, 23.112], ["Ti", 3.425, 4.125, 23.107], ["Ti", 6.346, 3.423, 23.115], ["Ti", 9.254, 2.705, 23.111], ["Ti", 1.333, 1.968, 23.106], ["N", -1.59, 8.957, 24.329], ["N", 1.33, 8.234, 24.327], ["N", 4.252, 7.504, 24.333], ["N", -3.679, 6.781, 24.34], ["N", -0.762, 6.061, 24.332], ["N", 2.169, 5.345, 24.329], ["N", 5.089, 4.626, 24.34], ["N", 7.996, 3.899, 24.342], ["N", 0.07, 3.173, 24.329], ["N", 3.002, 2.459, 24.328], ["N", 5.92, 1.742, 24.337], ["N", 8.832, 1.006, 24.332], ["N", 0.91, 0.279, 24.329], ["Ti", 2.591, 0.777, 25.517], ["Ti", 5.517, 0.059, 25.543], ["Ti", 3.001, 8.691, 25.537], ["Ti", 5.924, 7.974, 25.54], ["Ti", -1.997, 7.284, 25.547], ["Ti", 0.901, 6.556, 25.534], ["Ti", 3.828, 5.817, 25.563], ["Ti", 6.753, 5.095, 25.581], ["Ti", -1.2, 4.38, 25.542], ["Ti", 1.728, 3.674, 25.521], ["Ti", 4.671, 2.952, 25.547], ["Ti", 7.584, 2.204, 25.566], ["Ti", -0.345, 1.471, 25.517], ["N", -3.25, 8.475, 26.723], ["N", -0.339, 7.761, 26.745], ["N", 2.573, 7.021, 26.756], ["N", 5.499, 6.294, 26.777], ["N", -2.432, 5.591, 26.765], ["N", 0.484, 4.865, 26.721], ["N", 3.41, 4.153, 26.738], ["N", 6.347, 3.426, 26.791], ["N", 9.242, 2.681, 26.729], ["N", 1.329, 1.969, 26.692], ["N", 4.265, 1.262, 26.734], ["N", 7.176, 0.521, 26.754], ["N", 4.663, 9.178, 26.725], ["Ti", 0.942, 0.267, 28.042], ["Ti", -1.564, 8.978, 28.069], ["Ti", 1.309, 8.229, 28.05], ["Ti", 4.261, 7.512, 28.112], ["Ti", -3.622, 6.78, 28.134], ["Ti", -0.738, 6.032, 28.069], ["Ti", 2.144, 5.368, 28.077], ["Ti", 5.109, 4.695, 28.204], ["Ti", 7.976, 3.848, 28.207], ["Ti", 0.057, 3.124, 28.031], ["Ti", 2.993, 2.506, 28.034], ["Ti", 5.887, 1.758, 28.128], ["Ti", 8.813, 0.95, 28.07], ["N", 5.962, 7.994, 28.995], ["N", -1.954, 7.307, 29.027], ["N", 0.871, 6.571, 29.07], ["N", 3.782, 5.831, 29.094], ["N", 6.781, 5.135, 29.175], ["N", -1.164, 4.317, 28.976], ["N", 1.7, 3.649, 28.944], ["N", 4.633, 2.992, 29.042], ["N", 7.59, 2.148, 29.078], ["N", -0.33, 1.44, 28.934], ["N", 2.587, 0.812, 28.929], ["N", 5.528, 0.065, 29.058], ["N", 2.987, 8.666, 29.069], ["Ir", 7.946, 1.396, 30.909], ["Ir", 3.7, 8.32, 30.908], ["Ir", 5.335, 0.847, 30.895], ["Ir", 2.872, 5.808, 30.896], ["Ir", 4.037, 3.29, 30.912], ["Ir", 2.566, 1.052, 30.908], ["Ir", -1.632, 7.998, 30.894], ["Ir", 0.181, 6.052, 30.883], ["Ir", 1.344, 3.54, 30.905], ["Ir", -0.192, 1.249, 30.909], ["Ir", -4.379, 8.192, 30.911], ["Ir", -3.179, 5.736, 30.912], ["Ir", -1.384, 3.721, 30.875], ["Ir", 9.327, 0.401, 33.064], ["Ir", 5.23, 7.403, 33.063], ["Ir", 6.613, 5.045, 33.091], ["Ir", 7.998, 2.77, 33.07], ["Ir", 6.668, 0.367, 33.065], ["Ir", 2.565, 7.403, 33.069], ["Ir", 3.988, 5.016, 33.068], ["Ir", 5.313, 2.687, 33.06], ["Ir", 3.932, 0.323, 33.075], ["Ir", -0.125, 7.43, 33.067], ["Ir", 1.255, 5.087, 33.071], ["Ir", 2.585, 2.687, 33.081], ["Ir", 1.181, 0.369, 33.072], ["Ir", -2.931, 7.39, 33.063], ["Ir", -1.507, 5.119, 33.044], ["Ir", -0.129, 2.765, 33.066], ["Ir", 5.273, 8.98, 35.299], ["Ir", 6.628, 6.63, 35.306], ["Ir", 7.989, 4.288, 35.296], ["Ir", 9.348, 1.947, 35.295], ["Ir", 2.568, 8.983, 35.294], ["Ir", 3.928, 6.624, 35.29], ["Ir", 5.289, 4.274, 35.302], ["Ir", 6.64, 1.938, 35.293], ["Ir", -0.14, 8.976, 35.295], ["Ir", 1.219, 6.632, 35.296], ["Ir", 2.582, 4.271, 35.301], ["Ir", 3.924, 1.921, 35.296], ["Ir", -2.867, 8.974, 35.301], ["Ir", -1.501, 6.632, 35.286], ["Ir", -0.137, 4.289, 35.296], ["Ir", 1.207, 1.933, 35.31], ["Ir", 3.889, 8.326, 15.315], ["Ir", 8.135, 1.402, 15.315], ["Ir", -4.346, 8.874, 15.328], ["Ir", -1.883, 3.913, 15.328], ["Ir", -3.049, 6.431, 15.311], ["Ir", -1.577, 8.669, 15.316], ["Ir", 2.62, 1.723, 15.33], ["Ir", 0.807, 3.669, 15.341], ["Ir", -0.355, 6.181, 15.318], ["Ir", 1.18, 8.472, 15.314], ["Ir", 5.368, 1.529, 15.313], ["Ir", 4.167, 3.985, 15.312], ["Ir", 2.372, 6.0, 15.348], ["Ir", 2.508, 9.32, 13.159], ["Ir", 6.606, 2.319, 13.16], ["Ir", 5.222, 4.676, 13.132], ["Ir", 3.837, 6.952, 13.153], ["Ir", 5.167, 9.354, 13.158], ["Ir", 9.27, 2.318, 13.155], ["Ir", 7.847, 4.705, 13.155], ["Ir", 6.522, 7.034, 13.163], ["Ir", 2.479, 0.004, 13.148], ["Ir", 1.114, 2.291, 13.156], ["Ir", -0.267, 4.634, 13.153], ["Ir", -1.597, 7.034, 13.142], ["Ir", -0.193, 9.352, 13.151], ["Ir", 3.919, 2.331, 13.16], ["Ir", 2.495, 4.602, 13.179], ["Ir", 1.117, 6.956, 13.158], ["Ir", 6.561, 0.741, 10.923], ["Ir", 5.206, 3.092, 10.917], ["Ir", 3.845, 5.433, 10.926], ["Ir", 2.486, 7.775, 10.927], ["Ir", 9.265, 0.739, 10.928], ["Ir", 7.906, 3.097, 10.933], ["Ir", 6.545, 5.447, 10.921], ["Ir", 5.194, 7.784, 10.93], ["Ir", 1.127, 0.746, 10.927], ["Ir", -0.231, 3.089, 10.927], ["Ir", -1.594, 5.45, 10.922], ["Ir", -2.937, 7.801, 10.926], ["Ir", 3.854, 0.748, 10.922], ["Ir", 2.489, 3.089, 10.936], ["Ir", 1.124, 5.433, 10.927], ["Ir", -0.22, 7.788, 10.912]]}, "run_times": ["r²SCAN relaxation of a bulk crystal, in our DFT code, 2 runs (1 to 2 atoms): 5 to 6 s each on 8 vCPUs (AMD EPYC).", "r²SCAN relaxation of the bulk crystals on their common plane lattice, in our DFT code (2 atoms): 31 s on 8 vCPUs (AMD EPYC).", "search for the stack's forms with the learned potentials PET-MAD-XS and PET-MAD, 4 runs (298 to 299 atoms): 1,290 to 3,588 s each on 32 vCPUs (AMD EPYC, Intel Xeon).", "r²SCAN relaxation of the stack, in our DFT code, 7 runs (297 to 303 atoms): 55 to 276 s each on one H200.", "r²SCAN single point of a strained bulk crystal, in our DFT code (1 atoms): 18 s on 16 vCPUs (AMD EPYC).", "r²SCAN single point, in our DFT code, 4 runs (80 to 298 atoms): 136 to 481 s each on one H200.", "r²SCAN relaxation of one of the parted halves, in our DFT code, 2 runs (80 to 220 atoms): 12 to 33 s each on one H200.", "PBEsol relaxation of a bulk crystal, in our DFT code (1 atoms): 5 s on 8 vCPUs (AMD EPYC).", "PBEsol single point, in our DFT code, 3 runs (80 to 297 atoms): 34 to 124 s each on one H200.", "RPBE relaxation of a bulk crystal, in our DFT code (1 atoms): 5 s on 8 vCPUs (AMD EPYC).", "RPBE single point, in our DFT code, 3 runs (80 to 297 atoms): 39 to 123 s each on one H200.", "PBEsol single point of a strained bulk crystal, in our DFT code (1 atoms): 13 s on 16 vCPUs (AMD EPYC).", "RPBE single point of a strained bulk crystal, in our DFT code (1 atoms): 15 s on 16 vCPUs (AMD EPYC).", "r²SCAN transmission in our DFT code, 2 runs (457 to 458 atoms): 295 to 339 s each on one H200.", "PBEsol transmission in our DFT code (457 atoms): 253 s on one H200.", "LAK transmission in our DFT code (457 atoms): 350 s on one H200.", "transmission in our DFT code, with no result as it ran out of memory: 51 s on one H200.", "PBEsol+SOC transmission in our DFT code, in which at least one calculation stopped for want of memory, 2 runs: 4 to 9 s each on 32 vCPUs (Intel Xeon)."]}